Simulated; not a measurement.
{"material": "amorphous AlN on InAs", "family": "amorphous insulators on silicon, germanium and other cubic channels", "design": {"channel": "InAs", "host": "Al", "guest": "Al", "share": 0.4, "nitrogen": 1}, "what": "one periodic stack of amorphous AlN and InAs(001), with two interfaces", "formula": "Al109In48As40N117", "method": "A stack is periodic, with two abrupt interfaces on InAs(001), and has no native oxide, interlayer, hydrogen or fixed charge. Both of the channel's faces end in In. The insulator has just enough extra anions to take the electrons of the faces' cut bonds. The insulator was melted and quenched between the faces by the learned potential PET-MAD, with every mass set to 25 u, under restraints that keep the channel whole, its back bonds free of anions, the anions apart and the film unpolarised. Then r²SCAN relaxed it for up to about eight steps at one k-point, with the channel's inner planes held, and lined up the two sides by the potentials at their atoms. The insulator's edges are medians over 6 cells of the glass alone, which PET-MAD quenched and r²SCAN relaxed. They are from PBE0 with 1/ε∞ of exact exchange, in one snapshot of PET-MAD's zero-point and 300 K vibrations. The channel's edges are HSE06's at r²SCAN's lattice, with the valence edge raised as spin–orbit coupling raises r²SCAN's. The code is our DFT code, but for the channel's lattice and spin–orbit shift and the glass's ε∞, which are VASP's.", "check_against_measurements": {"summary": "This method failed its check, against internal photoemission from one group on 12 channels and photoemission from seven groups on silicon. Between channels, a change in the insulator's conduction edge over the channel's valence edge was 0.68 eV off (root mean square), where 0.5 was allowed and predicting no change gives 0.70. A change of insulator was 0.69 eV off for electrons, against 0.64, and 0.87 for holes, against 0.92. Without silica, both were about twice as far off as predicting no change. Against internal photoemission, the conduction edges of insulators other than silica lay 0.5 eV too low on silicon, on average, and 0.5 eV too high on germanium. Barriers for holes were 0.7 eV too high on average, and Al₂O₃'s and HfO₂'s on silicon 0.9 to 2.3 eV too high. Nine of the alloy channels weren't compared, SiGe among them. The channel's gap, which the barrier for electrons subtracts, is unchecked, as are the density, the permittivity and the bonds.", "properties": {}}, "caveats": ["The potential feels no long-range field, and it sets where the ions near the interface end up, and so the interface's dipole. Melting eight pairs again in r²SCAN moved their mean barriers by up to 0.7 eV, and the standard errors leave that out.", "A stack has a gap if r²SCAN gives it over 0.3 eV at its one k-point. The others are averaged in, and the mean is unsound if they are the majority.", "By our own rule, a cell is partly crystallised if its cations' strongest Bragg peak is over half a perfect crystal's. Glassy ones have 0.15 to 0.4 of it, and some lie between.", "The hybrid's gaps of these glasses can miss those of real films by about 2 eV either way. Silica's is 9.9 eV against a measured 8.9 (Afanas'ev and Stesmans, 2000)."], "this_stack": {"electron_barrier_ev": 2.386, "hole_barrier_ev": 1.016, "r2scan_gap_at_one_k_point_ev": 0.75}, "mean_of_all_stacks": {"electron_barrier_ev": 2.413, "hole_barrier_ev": 0.99, "percent_with_a_gap": 70.0}, "partly_crystallised": false, "strongest_bragg_peak_of_the_cations": 0.155, "mean_atom_of_the_channel_faces": {"bonds_to_insulator_anions": 1.938, "bonds_to_insulator_cations": 0.562, "bonds_along_the_face": 0.0, "share_with_under_four_bonds": 0.188}, "largest_force_left_ev_angstrom": 0.076, "quench_ps": 13.8, "structure_from_learned_potential": {"lattice_angstrom": [[12.219, 0.0, 0.0], [0.0, 12.219, 0.0], [0.0, 0.0, 34.892]], "sites_fractional": [["In", 0.9742, 0.9507, 0.4468], ["In", 0.2521, 0.2824, 0.4285], ["In", 0.0412, 0.5261, 0.4526], ["In", 0.2459, 0.753, 0.4285], ["In", 0.5092, 0.0487, 0.4447], ["In", 0.8295, 0.286, 0.4506], ["In", 0.5033, 0.5097, 0.4238], ["In", 0.7377, 0.7555, 0.4323], ["As", 0.1086, 0.3961, 0.3923], ["As", 0.3691, 0.1316, 0.3943], ["As", 0.1085, 0.8746, 0.3914], ["As", 0.3802, 0.6396, 0.3857], ["As", 0.646, 0.3698, 0.3988], ["As", 0.8958, 0.1271, 0.4019], ["As", 0.614, 0.8978, 0.3966], ["As", 0.8844, 0.6263, 0.3996], ["In", 0.9999, 0.2498, 0.35], ["In", 0.2459, 0.9991, 0.3505], ["In", 0.9928, 0.7441, 0.3489], ["In", 0.2497, 0.502, 0.348], ["In", 0.5078, 0.2558, 0.3513], ["In", 0.7568, 0.0105, 0.353], ["In", 0.5125, 0.7662, 0.3473], ["In", 0.7566, 0.5031, 0.3522], ["As", 0.125, 0.125, 0.3064], ["As", 0.375, 0.375, 0.3064], ["As", 0.125, 0.625, 0.3064], ["As", 0.375, 0.875, 0.3064], ["As", 0.625, 0.125, 0.3064], ["As", 0.875, 0.375, 0.3064], ["As", 0.625, 0.625, 0.3064], ["As", 0.875, 0.875, 0.3064], ["In", 0.0, 0.0, 0.2626], ["In", 0.25, 0.25, 0.2626], ["In", 0.0, 0.5, 0.2626], ["In", 0.25, 0.75, 0.2626], ["In", 0.5, 0.0, 0.2626], ["In", 0.75, 0.25, 0.2626], ["In", 0.5, 0.5, 0.2626], ["In", 0.75, 0.75, 0.2626], ["As", 0.125, 0.375, 0.2189], ["As", 0.375, 0.125, 0.2189], ["As", 0.125, 0.875, 0.2189], ["As", 0.375, 0.625, 0.2189], ["As", 0.625, 0.375, 0.2189], ["As", 0.875, 0.125, 0.2189], ["As", 0.625, 0.875, 0.2189], ["As", 0.875, 0.625, 0.2189], ["In", 0.0, 0.25, 0.1751], ["In", 0.25, 0.0, 0.1751], ["In", 0.0, 0.75, 0.1751], ["In", 0.25, 0.5, 0.1751], ["In", 0.5, 0.25, 0.1751], ["In", 0.75, 0.0, 0.1751], ["In", 0.5, 0.75, 0.1751], ["In", 0.75, 0.5, 0.1751], ["As", 0.125, 0.125, 0.1313], ["As", 0.375, 0.375, 0.1313], ["As", 0.125, 0.625, 0.1313], ["As", 0.375, 0.875, 0.1313], ["As", 0.625, 0.125, 0.1313], ["As", 0.875, 0.375, 0.1313], ["As", 0.625, 0.625, 0.1313], ["As", 0.875, 0.875, 0.1313], ["In", 0.9983, 0.0052, 0.0862], ["In", 0.2461, 0.2543, 0.0872], ["In", 0.0054, 0.5004, 0.0856], ["In", 0.2406, 0.7582, 0.087], ["In", 0.5073, 0.9927, 0.0868], ["In", 0.7453, 0.2533, 0.0888], ["In", 0.504, 0.4985, 0.0865], ["In", 0.7392, 0.7588, 0.0872], ["As", 0.1391, 0.3821, 0.0367], ["As", 0.3836, 0.1333, 0.0461], ["As", 0.1243, 0.8909, 0.0371], ["As", 0.3715, 0.6349, 0.0459], ["As", 0.6473, 0.386, 0.0434], ["As", 0.8875, 0.1494, 0.0436], ["As", 0.6427, 0.8943, 0.0384], ["As", 0.8923, 0.6533, 0.0466], ["In", 0.006, 0.2684, 0.9915], ["In", 0.2619, 0.0244, 0.9991], ["In", 0.9737, 0.7932, 0.9919], ["In", 0.2913, 0.4932, 0.9963], ["In", 0.505, 0.2661, 0.0035], ["In", 0.8331, 0.0589, 0.9795], ["In", 0.4992, 0.7681, 0.0066], ["In", 0.806, 0.5296, 0.996], ["Al", 0.2742, 0.8534, 0.7808], ["Al", 0.5102, 0.796, 0.9252], ["N", 0.3057, 0.1141, 0.7437], ["Al", 0.1509, 0.5925, 0.5666], ["Al", 0.3863, 0.625, 0.922], ["Al", 0.8648, 0.0404, 0.8301], ["Al", 0.0336, 0.0269, 0.6115], ["N", 0.2842, 0.5276, 0.5477], ["N", 0.8877, 0.7883, 0.8878], ["N", 0.5035, 0.4076, 0.8221], ["Al", 0.2568, 0.2613, 0.5191], ["N", 0.7947, 0.5169, 0.5529], ["Al", 0.3993, 0.8422, 0.6107], ["N", 0.6426, 0.7918, 0.8972], ["Al", 0.5371, 0.5108, 0.9553], ["N", 0.4057, 0.6854, 0.6124], ["Al", 0.748, 0.5391, 0.919], ["N", 0.3999, 0.9434, 0.655], ["Al", 0.4679, 0.0494, 0.7522], ["N", 0.1768, 0.0806, 0.6112], ["Al", 0.2702, 0.6954, 0.6416], ["Al", 0.7964, 0.5274, 0.8465], ["N", 0.4413, 0.11, 0.8078], ["Al", 0.573, 0.826, 0.7263], ["N", 0.8571, 0.0646, 0.8824], ["Al", 0.5296, 0.1261, 0.8555], ["Al", 0.3572, 0.3745, 0.8377], ["N", 0.7892, 0.1468, 0.4994], ["N", 0.8884, 0.534, 0.8897], ["N", 0.6149, 0.7852, 0.773], ["N", 0.528, 0.9072, 0.5889], ["Al", 0.7365, 0.4266, 0.7634], ["N", 0.0632, 0.9378, 0.8893], ["Al", 0.9019, 0.7358, 0.7176], ["Al", 0.6443, 0.1412, 0.6833], ["N", 0.6222, 0.3219, 0.5965], ["N", 0.4346, 0.4102, 0.9767], ["Al", 0.5413, 0.6134, 0.6167], ["Al", 0.0378, 0.7995, 0.8676], ["N", 0.961, 0.2902, 0.5474], ["N", 0.6283, 0.5384, 0.753], ["Al", 1.0, 0.4999, 0.7276], ["Al", 0.2108, 0.2456, 0.625], ["Al", 0.7972, 0.0197, 0.6269], ["Al", 0.3653, 0.6327, 0.7132], ["Al", 0.1081, 0.0587, 0.9201], ["Al", 0.4999, 0.517, 0.7837], ["Al", 0.7603, 0.9695, 0.726], ["N", 0.2726, 0.323, 0.798], ["N", 0.6805, 0.4511, 0.955], ["Al", 0.9672, 0.4162, 0.9073], ["Al", 0.9591, 0.3987, 0.6476], ["Al", 0.8764, 0.1754, 0.5441], ["Al", 0.136, 0.3891, 0.787], ["N", 0.6736, 0.8884, 0.6935], ["Al", 0.6526, 0.2169, 0.5082], ["N", 0.9617, 0.632, 0.7482], ["N", 0.4105, 0.1236, 0.5969], ["Al", 0.7829, 0.5881, 0.6094], ["N", 0.9085, 0.3899, 0.9591], ["N", 0.5959, 0.1408, 0.5506], ["N", 0.0256, 0.8993, 0.5827], ["N", 0.2471, 0.3598, 0.4802], ["N", 0.418, 0.8995, 0.747], ["N", 0.4986, 0.7102, 0.7024], ["N", 0.1393, 0.7338, 0.5434], ["Al", 0.0549, 0.6808, 0.7839], ["N", 0.7934, 0.6564, 0.9482], ["Al", 0.2087, 0.977, 0.5034], ["N", 0.7852, 0.1288, 0.713], ["Al", 0.5745, 0.9856, 0.5454], ["Al", 0.244, 0.721, 0.5054], ["Al", 0.0812, 0.2809, 0.8607], ["N", 0.2467, 0.0389, 0.9393], ["N", 0.5389, 0.6337, 0.8237], ["N", 0.9374, 0.0275, 0.6543], ["Al", 0.5535, 0.2895, 0.7231], ["N", 0.4532, 0.5011, 0.4815], ["N", 0.6676, 0.5386, 0.8766], ["Al", 0.4831, 0.7692, 0.8052], ["Al", 0.7256, 0.1562, 0.7664], ["N", 0.9831, 0.5268, 0.6752], ["N", 0.1375, 0.8148, 0.7603], ["Al", 0.2916, 0.1581, 0.8974], ["Al", 0.9258, 0.6151, 0.5581], ["Al", 0.9973, 0.1592, 0.782], ["Al", 0.2089, 0.4716, 0.6419], ["Al", 0.2881, 0.5903, 0.8027], ["Al", 0.7677, 0.7927, 0.9298], ["N", 0.0578, 0.9538, 0.4988], ["N", 0.2181, 0.2103, 0.6795], ["N", 0.0438, 0.149, 0.731], ["N", 0.0359, 0.6938, 0.9488], ["N", 0.4683, 0.923, 0.9512], ["N", 0.0166, 0.7687, 0.6795], ["Al", 0.1583, 0.6638, 0.9259], ["Al", 0.2919, 0.4341, 0.729], ["Al", 0.0102, 0.8943, 0.7778], ["Al", 0.2938, 0.4997, 0.4919], ["N", 0.8535, 0.9028, 0.9541], ["N", 0.8459, 0.1664, 0.799], ["N", 0.8423, 0.4304, 0.7268], ["Al", 0.6567, 0.3935, 0.6438], ["N", 0.4947, 0.2019, 0.9463], ["Al", 0.2843, 0.0738, 0.5713], ["N", 0.5255, 0.2093, 0.4767], ["Al", 0.5272, 0.5097, 0.8612], ["Al", 0.3887, 0.8698, 0.5144], ["Al", 0.665, 0.8347, 0.5883], ["N", 0.4598, 0.4912, 0.9076], ["Al", 0.9095, 0.1805, 0.9123], ["N", 0.7646, 0.6672, 0.6922], ["N", 0.2014, 0.6111, 0.469], ["Al", 0.1788, 0.0884, 0.7155], ["N", 0.2996, 0.5143, 0.8507], ["Al", 0.3888, 0.8485, 0.6971], ["N", 0.9327, 0.2914, 0.8782], ["Al", 0.3606, 0.203, 0.7036], ["Al", 0.8327, 0.5322, 0.686], ["N", 0.8165, 0.8816, 0.4692], ["Al", 0.9215, 0.6595, 0.9184], ["N", 0.649, 0.0844, 0.6345], ["Al", 0.3932, 0.9865, 0.8362], ["Al", 0.9149, 0.9382, 0.9055], ["Al", 0.846, 0.7882, 0.8348], ["N", 0.5385, 0.5533, 0.562], ["Al", 0.3962, 0.6227, 0.5637], ["N", 0.2441, 0.8341, 0.6214], ["Al", 0.905, 0.8088, 0.5937], ["N", 0.556, 0.5084, 0.6573], ["N", 0.6526, 0.3793, 0.5096], ["Al", 0.3464, 0.9347, 0.9196], ["N", 0.6136, 0.038, 0.8935], ["Al", 0.8058, 0.3005, 0.702], ["N", 0.2571, 0.5598, 0.9379], ["N", 0.3324, 0.7353, 0.8082], ["N", 0.6621, 0.297, 0.6835], ["Al", 0.6095, 0.6036, 0.7015], ["N", 0.8793, 0.4431, 0.4786], ["N", 0.7786, 0.4077, 0.8151], ["N", 0.3998, 0.0566, 0.8845], ["N", 0.0337, 0.2938, 0.8084], ["Al", 0.644, 0.9163, 0.7964], ["N", 0.1605, 0.6056, 0.6211], ["N", 0.9044, 0.8957, 0.7331], ["N", 0.2058, 0.2907, 0.5665], ["N", 0.2524, 0.9268, 0.8308], ["Al", 0.6351, 0.3254, 0.8192], ["Al", 0.4932, 0.2386, 0.5797], ["N", 0.0044, 0.1302, 0.9495], ["N", 0.4823, 0.9864, 0.503], ["Al", 0.2659, 0.4461, 0.8994], ["N", 0.1133, 0.4246, 0.8855], ["Al", 0.8827, 0.2978, 0.8263], ["N", 0.6994, 0.898, 0.5368], ["N", 0.1281, 0.4035, 0.7332], ["N", 0.3339, 0.3063, 0.8906], ["N", 0.9878, 0.7873, 0.8165], ["Al", 0.5109, 0.0606, 0.9308], ["Al", 0.4995, 0.3594, 0.4971], ["N", 0.1336, 0.5541, 0.8006], ["N", 0.7874, 0.8726, 0.6181], ["Al", 0.321, 0.3911, 0.5719], ["N", 0.8954, 0.7521, 0.5374], ["N", 0.7622, 0.9176, 0.8299], ["Al", 0.7691, 0.7809, 0.5109], ["N", 0.3327, 0.3804, 0.624], ["N", 0.6489, 0.0248, 0.7621], ["N", 0.9434, 0.2777, 0.6781], ["N", 0.6501, 0.2922, 0.7652], ["N", 0.1514, 0.1465, 0.8744], ["Al", 0.5311, 0.6188, 0.5097], ["Al", 0.4404, 0.3338, 0.9284], ["N", 0.6681, 0.6955, 0.6143], ["Al", 0.2769, 0.7785, 0.8559], ["Al", 0.6497, 0.6786, 0.8599], ["N", 0.5083, 0.1425, 0.7095], ["N", 0.3007, 0.5212, 0.6829], ["Al", 0.4168, 0.4337, 0.6651], ["N", 0.8261, 0.1113, 0.5859], ["N", 0.4172, 0.3052, 0.5389], ["N", 0.1494, 0.9562, 0.6904], ["N", 0.365, 0.5443, 0.7594], ["Al", 0.0901, 0.2793, 0.7034], ["Al", 0.9171, 0.4209, 0.5311], ["Al", 0.4379, 0.1361, 0.5143], ["Al", 0.0252, 0.646, 0.6464], ["Al", 0.2413, 0.9676, 0.6468], ["N", 0.7722, 0.1922, 0.9389], ["Al", 0.6685, 0.6545, 0.7856], ["N", 0.9173, 0.6629, 0.6084], ["Al", 0.1503, 0.805, 0.7077], ["Al", 0.9934, 0.9185, 0.6863], ["N", 0.7683, 0.6657, 0.8242], ["N", 0.4083, 0.7163, 0.5207], ["N", 0.2815, 0.9289, 0.5506], ["N", 0.0319, 0.5059, 0.5511], ["Al", 0.7464, 0.511, 0.4993], ["N", 0.0157, 0.0231, 0.8077], ["Al", 0.6434, 0.4375, 0.5604], ["N", 0.4141, 0.3466, 0.711], ["N", 0.2814, 0.1159, 0.5133], ["N", 0.1493, 0.6958, 0.8734], ["Al", 0.1447, 0.5474, 0.8533], ["Al", 0.6893, 0.1761, 0.5936], ["Al", 0.7728, 0.9917, 0.5023], ["Al", 0.0199, 0.8392, 0.5307], ["N", 0.5035, 0.666, 0.9549], ["N", 0.6423, 0.2232, 0.8555], ["Al", 0.5013, 0.0267, 0.6258], ["Al", 0.7681, 0.331, 0.9551], ["N", 0.7957, 0.4609, 0.639], ["Al", 0.0739, 0.3562, 0.5736], ["N", 0.0974, 0.3671, 0.6271], ["Al", 0.3246, 0.1888, 0.7877], ["N", 0.3629, 0.7784, 0.9008], ["N", 0.5225, 0.8987, 0.8319], ["Al", 0.9308, 0.1342, 0.6931], ["Al", 0.7242, 0.7846, 0.659], ["N", 0.2753, 0.8537, 0.4778], ["N", 0.2794, 0.744, 0.6937], ["Al", 0.1248, 0.0131, 0.846], ["Al", 0.6409, 0.9164, 0.8675], ["Al", 0.7167, 0.1419, 0.8921], ["Al", 0.1763, 0.8481, 0.5773], ["N", 0.6807, 0.6554, 0.4895]]}, "structure_after_r2scan": {"lattice_angstrom": [[12.219, 0.0, 0.0], [0.0, 12.219, 0.0], [0.0, 0.0, 34.892]], "sites_fractional": [["In", 0.9705, 0.9323, 0.4491], ["In", 0.2459, 0.2666, 0.4295], ["In", 0.039, 0.5031, 0.4564], ["In", 0.2407, 0.7353, 0.4298], ["In", 0.5042, 0.03, 0.4461], ["In", 0.8225, 0.2684, 0.4528], ["In", 0.5013, 0.4951, 0.4262], ["In", 0.7359, 0.7447, 0.432], ["As", 0.1074, 0.3874, 0.3928], ["As", 0.3669, 0.1198, 0.3951], ["As", 0.1071, 0.8644, 0.3928], ["As", 0.3809, 0.6285, 0.3875], ["As", 0.6449, 0.359, 0.399], ["As", 0.8938, 0.1161, 0.4031], ["As", 0.612, 0.8888, 0.3968], ["As", 0.8832, 0.6152, 0.4009], ["In", 0.995, 0.2439, 0.3509], ["In", 0.241, 0.9931, 0.3509], ["In", 0.9879, 0.7384, 0.3496], ["In", 0.2464, 0.4975, 0.3488], ["In", 0.502, 0.2496, 0.3521], ["In", 0.7542, 0.0063, 0.3536], ["In", 0.5068, 0.7596, 0.3479], ["In", 0.7523, 0.4981, 0.3529], ["As", 0.125, 0.125, 0.3064], ["As", 0.375, 0.375, 0.3064], ["As", 0.125, 0.625, 0.3064], ["As", 0.375, 0.875, 0.3064], ["As", 0.625, 0.125, 0.3064], ["As", 0.875, 0.375, 0.3064], ["As", 0.625, 0.625, 0.3064], ["As", 0.875, 0.875, 0.3064], ["In", 0.0, 0.0, 0.2626], ["In", 0.25, 0.25, 0.2626], ["In", 0.0, 0.5, 0.2626], ["In", 0.25, 0.75, 0.2626], ["In", 0.5, 0.0, 0.2626], ["In", 0.75, 0.25, 0.2626], ["In", 0.5, 0.5, 0.2626], ["In", 0.75, 0.75, 0.2626], ["As", 0.125, 0.375, 0.2189], ["As", 0.375, 0.125, 0.2189], ["As", 0.125, 0.875, 0.2189], ["As", 0.375, 0.625, 0.2189], ["As", 0.625, 0.375, 0.2189], ["As", 0.875, 0.125, 0.2189], ["As", 0.625, 0.875, 0.2189], ["As", 0.875, 0.625, 0.2189], ["In", 0.0, 0.25, 0.1751], ["In", 0.25, 0.0, 0.1751], ["In", 0.0, 0.75, 0.1751], ["In", 0.25, 0.5, 0.1751], ["In", 0.5, 0.25, 0.1751], ["In", 0.75, 0.0, 0.1751], ["In", 0.5, 0.75, 0.1751], ["In", 0.75, 0.5, 0.1751], ["As", 0.125, 0.125, 0.1313], ["As", 0.375, 0.375, 0.1313], ["As", 0.125, 0.625, 0.1313], ["As", 0.375, 0.875, 0.1313], ["As", 0.625, 0.125, 0.1313], ["As", 0.875, 0.375, 0.1313], ["As", 0.625, 0.625, 0.1313], ["As", 0.875, 0.875, 0.1313], ["In", 0.0019, 0.9996, 0.0858], ["In", 0.2483, 0.2504, 0.0869], ["In", 0.0082, 0.4958, 0.0853], ["In", 0.2432, 0.7539, 0.0865], ["In", 0.5104, 0.9883, 0.0864], ["In", 0.7495, 0.2493, 0.0883], ["In", 0.5051, 0.4968, 0.0861], ["In", 0.7422, 0.7553, 0.0864], ["As", 0.136, 0.3717, 0.0364], ["As", 0.3796, 0.1219, 0.0467], ["As", 0.1205, 0.8776, 0.0369], ["As", 0.3709, 0.6287, 0.0451], ["As", 0.645, 0.3798, 0.0438], ["As", 0.8838, 0.1349, 0.0433], ["As", 0.643, 0.888, 0.0374], ["As", 0.8886, 0.6402, 0.0466], ["In", 0.0035, 0.2499, 0.9915], ["In", 0.2558, 0.0126, 0.9997], ["In", 0.9685, 0.7749, 0.9914], ["In", 0.292, 0.4793, 0.9965], ["In", 0.5057, 0.2502, 0.0048], ["In", 0.8292, 0.0392, 0.9794], ["In", 0.4937, 0.7652, 0.0041], ["In", 0.8068, 0.5098, 0.996], ["Al", 0.2721, 0.8296, 0.7809], ["Al", 0.5066, 0.774, 0.9247], ["N", 0.3004, 0.0903, 0.7451], ["Al", 0.1463, 0.5688, 0.5679], ["Al", 0.3844, 0.6029, 0.9216], ["Al", 0.8603, 0.0171, 0.8303], ["Al", 0.0297, 0.0008, 0.6128], ["N", 0.2788, 0.5031, 0.5494], ["N", 0.8853, 0.7661, 0.8887], ["N", 0.4997, 0.3835, 0.8236], ["Al", 0.2534, 0.2374, 0.5203], ["N", 0.7897, 0.4934, 0.5545], ["Al", 0.3955, 0.8161, 0.6124], ["N", 0.6399, 0.7682, 0.8978], ["Al", 0.5357, 0.4918, 0.9561], ["N", 0.4014, 0.6597, 0.614], ["Al", 0.7461, 0.5193, 0.9197], ["N", 0.3954, 0.9185, 0.6564], ["Al", 0.4626, 0.0251, 0.7527], ["N", 0.1716, 0.0559, 0.6125], ["Al", 0.2649, 0.6702, 0.6426], ["Al", 0.7929, 0.5048, 0.847], ["N", 0.4377, 0.0873, 0.8091], ["Al", 0.5686, 0.8005, 0.7274], ["N", 0.8542, 0.042, 0.8831], ["Al", 0.5265, 0.1027, 0.8563], ["Al", 0.3538, 0.3521, 0.8392], ["N", 0.7838, 0.124, 0.5012], ["N", 0.8851, 0.5133, 0.8906], ["N", 0.6095, 0.7612, 0.7746], ["N", 0.5226, 0.8821, 0.5903], ["Al", 0.7318, 0.402, 0.7641], ["N", 0.0607, 0.9151, 0.8902], ["Al", 0.8987, 0.7095, 0.7184], ["Al", 0.6392, 0.1173, 0.6841], ["N", 0.616, 0.2969, 0.5976], ["N", 0.4332, 0.3918, 0.9784], ["Al", 0.5371, 0.5876, 0.6177], ["Al", 0.0344, 0.7774, 0.8675], ["N", 0.9553, 0.2674, 0.549], ["N", 0.6237, 0.5138, 0.7541], ["Al", 0.9946, 0.4748, 0.7283], ["Al", 0.2066, 0.2198, 0.6258], ["Al", 0.7917, 0.9949, 0.6279], ["Al", 0.3616, 0.6079, 0.7138], ["Al", 0.1058, 0.0375, 0.9201], ["Al", 0.4959, 0.4919, 0.7846], ["Al", 0.7559, 0.9446, 0.7266], ["N", 0.2661, 0.296, 0.8016], ["N", 0.679, 0.4312, 0.9559], ["Al", 0.9641, 0.395, 0.9074], ["Al", 0.9546, 0.3736, 0.648], ["Al", 0.871, 0.1527, 0.5456], ["Al", 0.1328, 0.3643, 0.7878], ["N", 0.6696, 0.8615, 0.6948], ["Al", 0.6473, 0.1932, 0.5096], ["N", 0.9583, 0.6067, 0.7496], ["N", 0.4037, 0.101, 0.599], ["Al", 0.7784, 0.5625, 0.6096], ["N", 0.9054, 0.3713, 0.9602], ["N", 0.5879, 0.116, 0.5517], ["N", 0.021, 0.8739, 0.5841], ["N", 0.237, 0.3382, 0.4822], ["N", 0.4124, 0.875, 0.748], ["N", 0.4944, 0.6851, 0.704], ["N", 0.1351, 0.7098, 0.5447], ["Al", 0.0532, 0.6577, 0.7842], ["N", 0.7931, 0.6359, 0.9494], ["Al", 0.2043, 0.9542, 0.5048], ["N", 0.7806, 0.1053, 0.7137], ["Al", 0.5687, 0.9603, 0.5466], ["Al", 0.24, 0.6981, 0.5068], ["Al", 0.078, 0.2587, 0.8607], ["N", 0.2443, 0.0189, 0.94], ["N", 0.535, 0.6091, 0.8248], ["N", 0.9321, 0.0023, 0.6552], ["Al", 0.5488, 0.2652, 0.724], ["N", 0.4472, 0.4778, 0.4831], ["N", 0.6653, 0.5165, 0.8776], ["Al", 0.4798, 0.7451, 0.8066], ["Al", 0.722, 0.1326, 0.7666], ["N", 0.9781, 0.5013, 0.6761], ["N", 0.1343, 0.7904, 0.7614], ["Al", 0.2883, 0.1369, 0.8974], ["Al", 0.922, 0.5921, 0.5589], ["Al", 0.9926, 0.1356, 0.7825], ["Al", 0.2044, 0.4466, 0.6425], ["Al", 0.2852, 0.5668, 0.8034], ["Al", 0.766, 0.7705, 0.9296], ["N", 0.0529, 0.9317, 0.5011], ["N", 0.2135, 0.1856, 0.6806], ["N", 0.0391, 0.1246, 0.7317], ["N", 0.0345, 0.6705, 0.9505], ["N", 0.4656, 0.9005, 0.9529], ["N", 0.0124, 0.7436, 0.6807], ["Al", 0.1558, 0.643, 0.9263], ["Al", 0.2868, 0.4111, 0.7289], ["Al", 0.0062, 0.8709, 0.778], ["Al", 0.2882, 0.4772, 0.4935], ["N", 0.8508, 0.8819, 0.9548], ["N", 0.8418, 0.1432, 0.7997], ["N", 0.8379, 0.4048, 0.7277], ["Al", 0.6518, 0.3686, 0.6446], ["N", 0.4941, 0.1827, 0.9483], ["Al", 0.2794, 0.0501, 0.5725], ["N", 0.5207, 0.187, 0.4783], ["Al", 0.5255, 0.4861, 0.8621], ["Al", 0.3837, 0.8465, 0.5159], ["Al", 0.6598, 0.8098, 0.5895], ["N", 0.4596, 0.469, 0.909], ["Al", 0.9083, 0.1579, 0.9123], ["N", 0.7602, 0.6415, 0.6938], ["N", 0.1981, 0.5896, 0.4702], ["Al", 0.1739, 0.0643, 0.7161], ["N", 0.2969, 0.4925, 0.8522], ["Al", 0.3846, 0.8231, 0.698], ["N", 0.9293, 0.2699, 0.879], ["Al", 0.3555, 0.1788, 0.7047], ["Al", 0.8275, 0.5065, 0.6865], ["N", 0.8128, 0.862, 0.4709], ["Al", 0.9206, 0.6379, 0.919], ["N", 0.6431, 0.059, 0.6357], ["Al", 0.3901, 0.9638, 0.837], ["Al", 0.9128, 0.9159, 0.9058], ["Al", 0.8424, 0.7649, 0.8351], ["N", 0.5333, 0.5287, 0.5635], ["Al", 0.3906, 0.598, 0.5653], ["N", 0.2408, 0.8089, 0.6225], ["Al", 0.8996, 0.784, 0.5946], ["N", 0.5513, 0.4831, 0.6587], ["N", 0.6481, 0.3559, 0.511], ["Al", 0.3436, 0.9141, 0.9202], ["N", 0.6108, 0.014, 0.8952], ["Al", 0.8017, 0.2754, 0.7021], ["N", 0.2553, 0.5394, 0.9384], ["N", 0.3293, 0.7118, 0.8092], ["N", 0.6573, 0.2727, 0.6845], ["Al", 0.6057, 0.5784, 0.7025], ["N", 0.874, 0.4225, 0.4804], ["N", 0.7734, 0.3843, 0.8161], ["N", 0.3978, 0.0345, 0.8859], ["N", 0.0286, 0.2706, 0.809], ["Al", 0.6404, 0.8928, 0.7971], ["N", 0.1554, 0.5809, 0.6222], ["N", 0.8998, 0.8705, 0.7342], ["N", 0.2011, 0.2655, 0.5677], ["N", 0.2495, 0.9041, 0.8317], ["Al", 0.6311, 0.3008, 0.82], ["Al", 0.4859, 0.2153, 0.581], ["N", 0.0038, 0.1106, 0.9502], ["N", 0.4781, 0.9625, 0.5039], ["Al", 0.2603, 0.4237, 0.9003], ["N", 0.1095, 0.4026, 0.8864], ["Al", 0.8785, 0.2749, 0.8266], ["N", 0.6949, 0.8744, 0.5382], ["N", 0.1248, 0.3789, 0.7341], ["N", 0.3303, 0.2849, 0.8928], ["N", 0.9843, 0.7641, 0.8171], ["Al", 0.5079, 0.0409, 0.9319], ["Al", 0.4951, 0.3361, 0.4981], ["N", 0.1316, 0.5305, 0.8015], ["N", 0.7821, 0.8473, 0.6193], ["Al", 0.3153, 0.3667, 0.5729], ["N", 0.8908, 0.7285, 0.5384], ["N", 0.7583, 0.8945, 0.8311], ["Al", 0.7642, 0.7573, 0.5119], ["N", 0.3281, 0.3551, 0.625], ["N", 0.6464, 0.0007, 0.7631], ["N", 0.9394, 0.2531, 0.679], ["N", 0.6448, 0.268, 0.7664], ["N", 0.1483, 0.1239, 0.8748], ["Al", 0.5261, 0.5966, 0.5115], ["Al", 0.4384, 0.3144, 0.9295], ["N", 0.6636, 0.6702, 0.6155], ["Al", 0.2727, 0.757, 0.8563], ["Al", 0.6461, 0.6553, 0.8602], ["N", 0.5035, 0.1186, 0.7109], ["N", 0.2965, 0.4971, 0.6835], ["Al", 0.4121, 0.4086, 0.6659], ["N", 0.8193, 0.0887, 0.5872], ["N", 0.4114, 0.2812, 0.5397], ["N", 0.1445, 0.9315, 0.6913], ["N", 0.3609, 0.5193, 0.7602], ["Al", 0.0855, 0.2549, 0.7039], ["Al", 0.9108, 0.398, 0.5329], ["Al", 0.4342, 0.1129, 0.5161], ["Al", 0.0202, 0.6207, 0.6474], ["Al", 0.2371, 0.9428, 0.6478], ["N", 0.771, 0.1703, 0.9397], ["Al", 0.6636, 0.6302, 0.7863], ["N", 0.9124, 0.638, 0.6094], ["Al", 0.1465, 0.7811, 0.7085], ["Al", 0.9886, 0.8934, 0.6872], ["N", 0.7643, 0.6425, 0.8249], ["N", 0.4028, 0.6926, 0.5226], ["N", 0.2758, 0.9057, 0.5516], ["N", 0.0272, 0.4825, 0.552], ["Al", 0.7414, 0.4901, 0.5008], ["N", 0.0115, 0.9997, 0.8084], ["Al", 0.6376, 0.4124, 0.5615], ["N", 0.4087, 0.3221, 0.7124], ["N", 0.2784, 0.0924, 0.5148], ["N", 0.1452, 0.6736, 0.8741], ["Al", 0.142, 0.5252, 0.8538], ["Al", 0.6813, 0.1506, 0.5946], ["Al", 0.7662, 0.9694, 0.504], ["Al", 0.0158, 0.8147, 0.5321], ["N", 0.4995, 0.6467, 0.9555], ["N", 0.6386, 0.1996, 0.8569], ["Al", 0.4952, 0.0023, 0.6267], ["Al", 0.7656, 0.3106, 0.9543], ["N", 0.7911, 0.4355, 0.6398], ["Al", 0.07, 0.3324, 0.5744], ["N", 0.0929, 0.3431, 0.6279], ["Al", 0.3211, 0.1651, 0.7888], ["N", 0.3586, 0.7584, 0.9017], ["N", 0.5189, 0.8756, 0.8333], ["Al", 0.9263, 0.1095, 0.6938], ["Al", 0.72, 0.7583, 0.6601], ["N", 0.2702, 0.831, 0.4795], ["N", 0.275, 0.7187, 0.6949], ["Al", 0.1214, 0.9903, 0.8461], ["Al", 0.6379, 0.8936, 0.8682], ["Al", 0.7142, 0.1179, 0.8928], ["Al", 0.1722, 0.8239, 0.5785], ["N", 0.6744, 0.6328, 0.4915]]}, "definitions": "The barrier for holes is the channel's valence edge less the insulator's, and that for electrons is the insulator's conduction edge less the channel's. By our own rule, the glass's valence edge passes over one filled level for every 20 anions, which in oxides usually puts it 0.2 to 0.7 eV under the highest, and with nitrogen can put it further. Its conduction edge passes over up to as many empty levels that are spread over fewer than ten atoms.", "run_times": ["r²SCAN and HSE06 on the channel's crystal in our DFT code (8 atoms): 52 s on 16 vCPUs (AMD EPYC).", "melt, quench and vibrations of the glass with PET-MAD, 6 runs (142 atoms): 3,089 to 3,964 s each on 4 vCPUs (AMD EPYC).", "r²SCAN relaxation of the glass in our DFT code, 6 runs (142 atoms): 77 to 174 s each on 16 vCPUs (AMD EPYC, Intel Xeon).", "levels of the glass in our DFT code, once with HSE06 and twice with dielectric-dependent PBE0, 6 runs (142 atoms): 147 to 551 s each on 16 vCPUs (AMD EPYC, Intel Xeon).", "melt and quench of the insulator on the channel with PET-MAD, 10 runs (314 atoms): 1,014 to 2,041 s each on 16 vCPUs (AMD EPYC, Intel Xeon).", "r²SCAN relaxation of the stack in our DFT code, 10 runs (314 atoms): 336 to 679 s each on 16 vCPUs (AMD EPYC, Intel Xeon)."]}